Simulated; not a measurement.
{"formula": "CsPaIrO6", "space_group": "Imma", "property": "orbital make-up of the electronic states", "method": {"name": "r²SCAN, with Löwdin's projections of the states", "program": "our DFT code", "known_error": "In our tests on 61 crystals, our DFT code and VASP agreed within 0.05 eV on a centre and 1 point on a share nine times in ten, but another choice of orbitals often changes a share by 10 to 60% of itself, and typically moves a centre by 0.1 eV, or by 0.3 for an early metal's d and 0.7 for a metal's p."}, "notes": ["Our DFT code projects the states on free atoms' orbitals, made orthogonal by Löwdin's method, and our own script averages over energy, so counts and shares are approximate.", "A shell's centre is the mean energy of the middle 80% of its filled states, over all its element's atoms, and its marks are the means around their 10% and 90% points. Its count includes its share of the bonds, so a formally empty shell has one too.", "What a shell has below the lowest energy that is counted, as in the 2s bands of N, O and F, is left out, so its count can be short.", "Energies are from the valence-band top, and states are counted down to −12 eV, or −17 for Cs 5p. A shell may have gaps between its marks, so its centre is a mean and needn't be a level. Weight in a distant band can pull a mark far out, and the centre too.", "In reality the 5f states of Pa are much changed by spin–orbit coupling and by correlation, which are left out, so their figures are only a rough guide.", "The shares of the highest filled and the lowest empty state are means over any states that are degenerate with them. Those within 0.3 eV can differ, since a flatter band nearby can outweigh that state.", "The rest of the states lies in shells that aren't named, such as most elements' outer s, or in no orbital, as between the atoms. Most metals' empty p shells aren't projected on, so their neighbours' counts and shares take in part of that weight.", "The empty d shell of Cs isn't projected on, so the other atoms' shares take in part of that weight.", "The d shell of Pa is wide enough to take in part of the neighbours' states, so its weight in the filled states can be too high.", "These states are calculated without spin–orbit coupling, which would split Cs 5p and Ir 5d, and could mix or swap the make-up of the band edges.", "The remaining notes are on the crystal's structure and ground state.", "Few compounds of Pa have been made, so a missing competing phase is likelier than usual.", "The ground state's two gaps alone don't show whether spin–orbit coupling has inverted the bands.", "With spin–orbit coupling a gap in r²SCAN is usually too narrow, unless the bands are inverted, so it needn't be nearer the real one than the gap without.", "The magnetic orders were compared without spin–orbit coupling, which is strong on Ir, and can change which is lowest.", "r²SCAN can choose the wrong magnetic order, or give one to a crystal that really has none."], "caution": "The crystal's structure or ground state is in some doubt; see the notes after the results.", "values": {"filled_shells": {"Cs 5p": {"electrons_per_atom": 5.9, "centre_eV": -7.09, "lower_mark_eV": -7.2, "upper_mark_eV": -6.6}, "Pa 6d": {"electrons_per_atom": 1.6, "centre_eV": -3.37, "lower_mark_eV": -6.4, "upper_mark_eV": -1.7}, "Pa 5f": {"electrons_per_atom": 1.5, "centre_eV": -2.01, "lower_mark_eV": -4.2, "upper_mark_eV": -0.6}, "Ir 5d": {"electrons_per_atom": 6.0, "centre_eV": -5.03, "lower_mark_eV": -7.1, "upper_mark_eV": -0.4}, "O 2p": {"electrons_per_atom": 4.7, "centre_eV": -2.69, "lower_mark_eV": -6.0, "upper_mark_eV": -0.7}}, "shares_within_0.3_eV_of_the_valence_band_top_percent": {"O 2p": 61, "Ir 5d": 31, "Pa 5f": 4, "Pa 6d": 2, "the rest": 3}, "shares_within_0.3_eV_of_the_conduction_band_bottom_percent": {"Ir 5d": 50, "O 2p": 39, "Pa 6d": 3, "Pa 5f": 3, "the rest": 5}, "shares_of_the_highest_filled_state_percent": {"O 2p": 63, "Ir 5d": 30, "Pa 5f": 3, "Pa 6d": 1, "the rest": 3}, "shares_of_the_lowest_empty_state_percent": {"Ir 5d": 52, "O 2p": 36, "Pa 6d": 5, "the rest": 7}}, "structure": {"cell": {"a": 7.328, "b": 7.936, "c": 10.821}, "sites": [["Cs", "4e", 0, 0.25, 0.6111], ["Pa", "4a", 0, 0, 0], ["Ir", "4c", 0.25, 0.25, 0.25], ["O", "4e", 0, 0.25, 0.2947], ["O", "4e", 0, 0.25, 0.9227], ["O", "16j", 0.2108, 0.0792, 0.1281]], "relaxed_in": "r²SCAN", "starting_structure": "a calculated one from the Alexandria database"}, "ground_state": {"method": "r²SCAN", "program": "our DFT code", "energy_above_hull_meV_per_atom": 29, "magnetic_order": "antiferromagnetic"}, "notes_on_the_results": {"notes": ["The highest energy at which Cs 5p holds most of the states is −6.94 eV, with no empty range between that and the next filled states.", "The remaining notes are on the crystal's structure and ground state.", "Without a U, the gap in r²SCAN of a compound with moments on an open d shell can be several times too narrow."]}, "run_times": {"this_property": ["Our DFT code, r²SCAN single point with density of states (18 atoms, 6×6×6 k-mesh, 11×11×11 k-mesh for the density of states, spin-polarised): 3.5 min on 16 vCPUs (Intel Xeon)."]}}